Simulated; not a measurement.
{"material": "amorphous Ge₃₂Te₄₀Se₂₈", "nominal_atomic_percent": {"Ge": 32.0, "Se": 28.0, "Te": 40.0}, "how_its_cells_were_made": "A learned potential (a NEP) cooled 6 melts of about 100 atoms (starting temperature 1200 K) at 0.7 K/ps, under 0.3 GPa, and another, PET-MAD, annealed them. VASP, in r²SCAN+rVV10 without spin, then relaxed each glass's atoms and volume at 0 K. The melts were cooled under a load, which was chosen to bring six trial glasses near their measured densities. So fast a quench leaves more disorder than a real glass has, and the composition may really crystallise or unmix.", "cell": "Number 4 of 6. One cell's values scatter about the glass's.", "atoms_in_the_cell": {"Ge": 32, "Se": 28, "Te": 40}, "structure": {"method": "A learned potential's quench, last relaxed in r²SCAN+rVV10 by our DFT code.", "cubic_cell_side_angstrom": 14.706, "positions_angstrom": {"Ge": [[4.36, 5.6, 10.62], [2.78, 6.66, 4.57], [10.83, 14.18, 5.08], [4.75, 8.37, 8.17], [10.68, 0.15, 10.87], [3.07, 0.5, 9.05], [8.56, 13.2, 2.45], [7.28, 9.99, 3.58], [13.0, 0.38, 13.95], [12.55, 0.54, 7.94], [14.42, 0.69, 10.8], [10.85, 10.09, 9.16], [2.22, 14.23, 12.79], [5.18, 2.35, 3.66], [6.49, 3.37, 12.42], [3.24, 0.67, 6.48], [8.88, 0.71, 13.9], [13.4, 5.68, 14.17], [14.39, 3.15, 2.0], [8.79, 1.18, 3.14], [0.73, 9.87, 5.05], [5.47, 6.77, 13.64], [0.06, 9.5, 8.68], [4.37, 8.4, 1.98], [2.87, 11.8, 9.99], [1.57, 3.23, 3.64], [12.47, 8.24, 6.16], [9.79, 6.2, 7.92], [6.32, 7.19, 6.37], [4.68, 12.27, 8.38], [5.06, 0.65, 0.3], [7.93, 4.06, 0.97]], "Se": [[2.8, 14.6, 0.36], [2.41, 8.49, 6.05], [3.49, 5.7, 12.84], [13.72, 7.16, 1.27], [1.14, 5.03, 5.17], [0.26, 11.16, 7.0], [5.46, 0.22, 2.64], [8.5, 2.17, 11.98], [1.33, 13.5, 9.27], [4.97, 2.91, 14.24], [3.6, 3.63, 2.45], [5.86, 6.67, 1.27], [13.56, 8.74, 4.13], [2.26, 7.4, 2.34], [9.69, 2.15, 0.97], [14.59, 13.51, 12.83], [5.3, 14.34, 9.36], [5.44, 3.47, 10.3], [12.97, 13.94, 6.03], [5.92, 7.32, 10.14], [10.75, 1.74, 4.43], [7.37, 5.58, 12.8], [4.88, 5.7, 5.07], [5.11, 2.07, 6.03], [3.52, 12.32, 12.23], [4.96, 9.58, 3.94], [10.86, 12.65, 3.28], [12.66, 13.73, 9.81]], "Te": [[13.92, 6.9, 11.89], [10.82, 5.56, 13.67], [2.64, 1.73, 11.4], [10.75, 9.84, 1.47], [7.99, 10.36, 1.03], [4.54, 10.4, 0.36], [9.35, 8.02, 9.76], [0.58, 3.8, 14.38], [7.39, 12.31, 4.74], [12.45, 2.21, 12.17], [14.48, 2.19, 8.34], [9.64, 6.14, 1.35], [14.2, 11.25, 1.48], [6.77, 13.82, 13.83], [10.83, 13.54, 13.69], [0.52, 4.68, 10.82], [3.73, 12.86, 6.03], [10.09, 1.45, 8.2], [0.06, 9.18, 14.44], [9.37, 12.03, 10.2], [6.46, 10.45, 8.39], [13.46, 0.7, 1.77], [13.09, 10.36, 10.49], [5.28, 9.17, 12.61], [8.27, 7.82, 4.57], [9.05, 13.73, 7.0], [8.88, 10.34, 12.37], [7.55, 5.04, 7.39], [2.35, 5.64, 8.98], [13.99, 7.15, 7.95], [2.16, 9.31, 10.22], [1.57, 11.56, 3.23], [7.52, 3.54, 3.71], [11.51, 9.92, 13.45], [12.45, 4.71, 2.67], [12.77, 4.15, 6.69], [1.37, 0.89, 4.72], [11.03, 10.37, 6.61], [10.99, 6.13, 5.47], [11.4, 4.5, 9.11]]}}, "density": {"method": "The volume that VASP's r²SCAN+rVV10 gave after the learned potential's quench.", "known_error": "It was about 4% under the measured density in 32 chalcogenide glasses and films.", "g_per_cm3": 5.03}, "thermal_conductivity": {"method": "Calculated by the harmonic theory of Allen and Feldman, in r²SCAN+rVV10 without spin, by our plane-wave PAW DFT code. That relaxed the cell's atoms again at its volume, to 0.003 eV/Å, and found its force constants by perturbation theory, at 300 eV and Γ. They were interpolated to 4×4×4 wavevectors, with the long-ranged forces of the Born charges. A mode's diffusivity sums its couplings to the others by the heat flux, and we gave that sum's delta function a Gaussian's standard deviation of 0.33 meV, which is four spacings of the lower half of the modes. The modes have Bose–Einstein statistics, and the structure is frozen at every temperature. Anharmonicity, the long free paths of sound waves, any electrons' heat and a film's interfaces are left out.", "known_error": "It usually reads low, and it failed its check on changes. For about 35 chalcogenide glasses and films at room temperature, it gave a median of about 0.75 of the measured value, and 0.6 to 1.15 for eight in ten. Most bulk selenides read about 0.7, as did Ge₂Sb₂Te₅, the best-measured film, while one laboratory's films and two Te-rich glasses mostly read high. It followed the changes among bulk Ge–Ga–Se glasses, but among like tellurides it did worse than assuming none. Other temperatures are unchecked, and many such glasses soften or crystallise below 600 K.", "at_300_k_w_per_m_k": 0.142, "along_x_y_and_z_at_300_k_w_per_m_k": [0.144, 0.135, 0.147], "by_temperature_w_per_m_k": {"100 K": 0.131, "150 K": 0.137, "200 K": 0.14, "250 K": 0.141, "300 K": 0.142, "400 K": 0.143, "500 K": 0.143, "600 K": 0.143}}, "dielectric_response": {"method": "Perturbation theory in r²SCAN+rVV10 by our DFT code, on one shifted k-point, with the ions' part from the harmonic modes at Γ. One soft mode can dominate that part in a cell.", "known_error": "These weren't checked against measurements, and defect levels in a quenched cell's gap can inflate them. In 99 chalcogenide cells the electronic constant was a median 6% above that of a method in VASP, and the static one 9%. In this cell, the program warned that the k-points may be too few for this response.", "electronic_dielectric_constant": 12.7, "static_dielectric_constant": 22.9, "mean_born_charges_e": {"Ge": 2.33, "Se": -1.52, "Te": -0.8}}, "run_times": ["r²SCAN+rVV10 relaxation, perturbation theory with a field and Allen–Feldman sums in our DFT code (100 atoms): 1,172 s on 16 vCPUs (AMD EPYC)."]}